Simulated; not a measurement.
{"material": "amorphous SiO₂/largely crystalline HfO₂ with an oxide layer of 75% Lu and 25% Ho", "family": "dipole layers between amorphous silica and largely crystalline hafnia", "design": {"dopant": "Ho", "codopant": "Lu", "share": 75}, "added_cations_1e14_per_cm2": {"Ho": 1.81, "Lu": 5.44}, "method": "Learned potentials made this structure. NEP89 quenched the two films, and PET-MAD relaxed them, and then, with every mass set to 25 u, melted the middle of the stack at 5000 K, held it at 3200 K for 4.5 ps, cooled it to 1400 K in 9 ps and then to 100 K, and relaxed it. r²SCAN in our DFT code at 500 eV (PAW, Γ point, dipole correction) then relaxed it for up to 12 steps, towards 0.12 eV/Å. Atoms tagged 0 stayed where the potentials put them, and those tagged 2 moved as one body. The undoped stacks' and crystalline oxides' values were calculated beforehand in our DFT code, with the same PAW files. A threshold shift is the vacuum step of a blank, which is the same stack with a layer of HfO₂, less this stack's. The learned potential is poor for open 4f shells, so it melted Y in place of Ho, and only the DFT relaxation tells the two apart. There Ho is trivalent, with its 4f electrons held in the core, so their levels are left out of the gap.", "check_against_measurements": "This method missed its check: for six elements, differences between mean shifts were 0.32 V off, where 0.25 was allowed and predicting no change gives 0.44. That supports a large change's direction, and not its size. The other quantities are unchecked. No measured shift was compared for Ho. No measured shift was compared for Lu.", "limits": "There is no silicon channel, gate metal or fixed charge, and the layer was put at the interface by hand. The potentials have no explicit long-range electrostatics. PET-MAD's energies favour large dipoles more than r²SCAN's do, so it probably exaggerates differences between layers. The slab's free faces can set its gap. The melt's height is fixed by an assumed volume for each oxide, which the added thickness mostly repeats.", "note": "This is one small glass. Its step scatters from glass to glass by 0.6 to 1.2 V, depending on the layer, so only the mean of many is a prediction. A state's shares are as our DFT code divides it among the atoms, and another division would give other shares.", "caution": "Some of these results are doubtful; see the notes after them.", "zero_of_the_shifts": "The blank only adds HfO₂ to HfO₂, which should shift nothing, yet its vacuum step lies 0.26 ± 0.05 V from that of the stack with no layer, for an unknown cause. So the zero of these shifts is unsure by about that much, and those from the blank were mostly more negative than the measured ones. This layer's mean shift is negative from the blank and positive from the stack with no layer, so the calculation doesn't show which way it moves a threshold.", "threshold_shift_of_all_cells_V": {"mean": -0.136, "standard_error": 0.077, "cells": 128, "mean_from_the_stack_with_no_layer": 0.129}, "r2SCAN": {"vacuum_step_hafnia_less_silica_eV": -1.498, "slab_gap_eV": 4.016, "highest_filled_state_shares": {"Si": 0.01, "O": 0.84, "Hf": 0.02, "Lu": 0.13, "Ho": 0.0}, "lowest_empty_state_shares": {"Si": 0.0, "O": 0.4, "Hf": 0.6, "Lu": 0.0, "Ho": 0.0}, "threshold_shift_V": -0.118, "largest_force_left_eV_per_angstrom": 0.076, "dopants": {"Ho": {"effective_coordination_number": 4.17, "oxygen_bond_angstrom": 2.223, "share_of_its_oxygens_on_Si": 0.44, "share_of_its_oxygens_on_Hf": 0.56}, "Lu": {"effective_coordination_number": 5.73, "oxygen_bond_angstrom": 2.229, "share_of_its_oxygens_on_Si": 0.52, "share_of_its_oxygens_on_Hf": 0.57}}, "Si_O_Si_bridges": 39, "oxygens_on_one_Si": 18, "O_O_bonds": 0}, "structure_from_the_learned_potentials": {"cell_angstrom": [10.5, 10.5, 29.0], "elements": "Si O Si O O O O O O Si O O O O Si Si O Si O Si O O O O Si O Si Si O O Si O O Si Si Si O O O Si O Si O O O Si Si Si Si O O O O O O O O O O O Si Si O O Si O O Si O O O O Hf O O O O O O O O O O O Hf Hf Hf O Hf O O O O O Hf Hf O O Hf O Hf O O O Hf O O O O Hf Hf O O Hf O O O O Hf Hf O O Hf Hf O O Hf O O Hf O O O Hf Hf O O O Hf O Hf O Hf O O Lu Ho O O Lu O O O O Lu O O Lu Lu Lu Ho O O O", "tags": "11101010110010101110000110000110000010011010110111100110111000100001110011112122211211121222111221212222121122212221211121121112211112211221222211111111111111111111", "positions_angstrom": [[6.348, 9.835, 10.912], [0.032, 0.864, 10.438], [2.99, 8.108, 11.842], [9.895, 1.526, 6.291], [4.42, 3.618, 16.375], [2.95, 8.216, 5.569], [5.211, 1.228, 15.174], [3.954, 6.67, 8.994], [8.611, 1.238, 12.249], [10.185, 0.941, 12.04], [7.539, 0.433, 5.522], [5.524, 9.154, 5.494], [1.593, 7.177, 11.943], [8.316, 4.594, 7.934], [9.023, 6.743, 15.509], [4.426, 3.384, 8.817], [2.404, 2.334, 17.154], [7.244, 4.313, 9.152], [2.048, 2.436, 10.525], [0.412, 2.685, 6.834], [1.203, 8.597, 7.48], [1.874, 0.763, 8.458], [1.94, 2.366, 6.418], [7.514, 5.533, 10.184], [8.287, 5.824, 11.602], [10.326, 4.081, 6.269], [7.068, 9.426, 5.964], [8.041, 10.284, 8.564], [0.317, 2.795, 8.463], [5.561, 8.681, 10.086], [2.155, 2.592, 12.152], [9.375, 7.399, 7.514], [2.1, 6.208, 7.063], [9.219, 7.242, 5.897], [4.06, 9.236, 6.223], [2.875, 1.327, 7.268], [2.549, 4.109, 12.573], [3.12, 4.274, 8.488], [8.546, 5.795, 5.572], [5.949, 2.387, 11.011], [6.391, 9.585, 12.538], [1.636, 7.568, 6.29], [4.278, 7.236, 12.27], [5.764, 4.244, 8.463], [7.218, 2.97, 10.139], [2.812, 3.807, 16.564], [8.265, 1.59, 6.399], [4.237, 8.25, 9.251], [0.615, 6.858, 10.629], [4.615, 3.08, 10.396], [7.76, 9.987, 10.118], [0.289, 7.352, 5.364], [3.415, 0.221, 6.224], [9.862, 6.165, 11.305], [3.039, 8.653, 10.295], [9.588, 9.929, 8.228], [8.405, 4.588, 12.57], [5.644, 0.794, 10.793], [7.447, 6.439, 15.235], [7.849, 1.303, 7.978], [10.303, 8.498, 8.278], [2.657, 5.803, 8.538], [1.456, 5.935, 9.617], [7.112, 9.356, 7.596], [8.732, 4.411, 6.39], [4.313, 8.902, 7.775], [8.168, 8.371, 5.362], [1.032, 1.718, 9.488], [0.651, 2.126, 12.663], [0.077, 8.143, 9.826], [4.19, 2.051, 7.914], [7.878, 3.098, 5.898], [7.151, 1.322, 16.23], [4.8, 9.641, 17.398], [0.088, 2.371, 18.968], [8.51, 1.255, 14.776], [0.662, 4.388, 23.636], [5.18, 5.306, 14.259], [4.164, 4.388, 23.637], [0.663, 9.637, 23.637], [9.415, 1.979, 21.627], [2.497, 0.154, 18.176], [7.486, 7.041, 12.326], [7.663, 9.636, 23.636], [5.859, 6.979, 13.517], [3.851, 8.114, 16.307], [3.92, 0.874, 16.783], [4.165, 9.637, 23.637], [2.737, 9.327, 19.626], [5.914, 9.954, 21.817], [5.912, 1.981, 21.627], [9.415, 9.954, 21.816], [7.433, 9.786, 15.783], [2.237, 5.091, 17.338], [5.869, 6.799, 19.237], [2.413, 8.486, 23.208], [4.16, 7.197, 23.574], [3.155, 3.555, 19.388], [9.414, 3.237, 23.209], [7.75, 6.168, 19.969], [4.164, 5.822, 22.107], [7.666, 4.388, 23.637], [7.666, 7.195, 23.577], [4.165, 1.947, 23.584], [2.388, 5.798, 19.142], [2.413, 4.706, 21.818], [0.499, 6.095, 19.841], [2.278, 7.41, 15.133], [9.414, 4.701, 21.814], [5.914, 3.237, 23.21], [9.414, 8.486, 23.208], [9.425, 8.235, 14.885], [0.664, 7.195, 23.581], [4.165, 0.575, 22.111], [2.408, 7.232, 21.623], [4.193, 5.874, 20.023], [0.664, 1.946, 23.583], [7.059, 8.449, 18.835], [5.88, 10.056, 19.183], [9.106, 9.317, 16.867], [2.416, 1.984, 21.629], [5.065, 8.365, 14.728], [9.314, 7.215, 19.363], [2.414, 3.239, 23.212], [4.116, 0.581, 20.03], [0.911, 0.243, 20.089], [1.954, 1.928, 19.209], [5.915, 4.704, 21.819], [5.915, 7.23, 21.625], [9.471, 0.764, 19.412], [5.68, 1.469, 17.975], [5.027, 6.818, 17.291], [7.536, 0.578, 20.034], [7.665, 0.572, 22.11], [0.663, 5.824, 22.107], [3.101, 10.074, 15.441], [4.597, 8.571, 19.788], [7.664, 1.945, 23.579], [0.665, 0.574, 22.11], [0.246, 10.018, 16.237], [7.666, 5.821, 22.108], [9.417, 7.23, 21.625], [5.914, 8.487, 23.207], [2.415, 9.958, 21.82], [7.121, 3.258, 15.588], [4.293, 3.368, 13.984], [5.288, 3.168, 19.545], [2.333, 3.919, 15.038], [10.082, 5.675, 14.981], [7.956, 2.902, 13.554], [6.179, 4.783, 18.501], [3.302, 1.679, 12.92], [9.665, 9.158, 18.936], [8.561, 0.745, 17.627], [1.184, 9.268, 14.555], [2.458, 7.715, 18.433], [2.758, 9.334, 12.843], [6.13, 5.015, 16.343], [4.45, 10.357, 13.651], [8.324, 9.931, 13.735], [1.486, 5.623, 14.01], [10.393, 10.07, 12.921], [6.014, 2.707, 12.605], [9.184, 7.119, 17.202]]}, "structure_after_r2SCAN": {"cell_angstrom": [10.5, 10.5, 29.0], "elements": "Si O Si O O O O O O Si O O O O Si Si O Si O Si O O O O Si O Si Si O O Si O O Si Si Si O O O Si O Si O O O Si Si Si Si O O O O O O O O O O O Si Si O O Si O O Si O O O O Hf O O O O O O O O O O O Hf Hf Hf O Hf O O O O O Hf Hf O O Hf O Hf O O O Hf O O O O Hf Hf O O Hf O O O O Hf Hf O O Hf Hf O O Hf O O Hf O O O Hf Hf O O O Hf O Hf O Hf O O Lu Ho O O Lu O O O O Lu O O Lu Lu Lu Ho O O O", "tags": "11101010110010101110000110000110000010011010110111100110111000100001110011112122211211121222111221212222121122212221211121121112211112211221222211111111111111111111", "positions_angstrom": [[6.296, 9.916, 10.813], [0.019, 0.873, 10.38], [2.897, 8.106, 11.757], [9.895, 1.526, 6.291], [4.268, 3.762, 16.285], [2.95, 8.216, 5.569], [4.999, 1.322, 15.033], [3.954, 6.67, 8.994], [8.559, 1.395, 12.102], [10.122, 1.048, 11.947], [7.539, 0.433, 5.522], [5.524, 9.154, 5.494], [1.511, 7.158, 11.909], [8.316, 4.594, 7.934], [8.896, 6.822, 15.318], [4.426, 3.384, 8.817], [2.274, 2.39, 17.006], [7.228, 4.419, 9.141], [2.045, 2.464, 10.469], [0.412, 2.685, 6.834], [1.203, 8.597, 7.48], [1.874, 0.763, 8.458], [1.94, 2.366, 6.418], [7.44, 5.748, 10.054], [8.118, 6.083, 11.508], [10.326, 4.081, 6.269], [7.068, 9.426, 5.964], [8.041, 10.284, 8.564], [0.317, 2.795, 8.463], [5.488, 8.742, 10.066], [2.095, 2.69, 12.078], [9.375, 7.399, 7.514], [2.1, 6.208, 7.063], [9.219, 7.242, 5.897], [4.06, 9.236, 6.223], [2.875, 1.327, 7.268], [2.491, 4.207, 12.453], [3.12, 4.274, 8.488], [8.546, 5.795, 5.572], [5.972, 2.443, 10.955], [6.242, 9.8, 12.444], [1.636, 7.568, 6.29], [4.217, 7.274, 12.145], [5.764, 4.244, 8.463], [7.257, 3.134, 10.191], [2.652, 3.869, 16.409], [8.265, 1.59, 6.399], [4.191, 8.256, 9.235], [0.533, 6.792, 10.609], [4.617, 3.144, 10.404], [7.763, 9.951, 10.114], [0.289, 7.352, 5.364], [3.415, 0.221, 6.224], [9.766, 6.091, 11.309], [2.937, 8.645, 10.211], [9.588, 9.929, 8.228], [7.793, 4.958, 12.574], [5.696, 0.894, 10.527], [7.307, 6.553, 15.054], [7.849, 1.303, 7.978], [10.303, 8.498, 8.278], [2.657, 5.803, 8.538], [1.423, 5.909, 9.602], [7.112, 9.356, 7.596], [8.732, 4.411, 6.39], [4.313, 8.902, 7.775], [8.168, 8.371, 5.362], [1.034, 1.724, 9.459], [0.56, 2.261, 12.564], [0.008, 8.095, 9.828], [4.19, 2.051, 7.914], [7.878, 3.098, 5.898], [6.956, 1.397, 16.008], [4.635, 9.69, 17.217], [-0.087, 2.482, 18.775], [8.37, 1.357, 14.621], [0.399, 4.549, 23.398], [5.02, 5.398, 14.158], [3.901, 4.549, 23.398], [0.4, 9.798, 23.399], [9.152, 2.14, 21.389], [2.27, 0.175, 17.968], [7.448, 7.43, 12.142], [7.401, 9.797, 23.398], [5.817, 7.016, 13.392], [3.709, 8.16, 16.098], [3.716, 0.883, 16.624], [3.902, 9.798, 23.398], [2.458, 9.36, 19.413], [5.652, 10.115, 21.579], [5.649, 2.142, 21.389], [9.152, 10.114, 21.578], [7.26, 9.869, 15.554], [1.994, 5.152, 17.118], [5.632, 6.893, 19.05], [2.15, 8.647, 22.969], [3.898, 7.358, 23.336], [2.926, 3.684, 19.183], [9.152, 3.398, 22.971], [7.509, 6.276, 19.759], [3.901, 5.983, 21.868], [7.403, 4.548, 23.399], [7.403, 7.356, 23.339], [3.902, 2.108, 23.346], [2.128, 5.838, 18.932], [2.151, 4.867, 21.58], [0.245, 6.232, 19.626], [2.14, 7.419, 14.966], [9.152, 4.862, 21.576], [5.651, 3.397, 22.972], [9.152, 8.647, 22.97], [9.308, 8.308, 14.695], [0.401, 7.356, 23.343], [3.902, 0.736, 21.873], [2.145, 7.393, 21.385], [3.926, 6.03, 19.797], [0.402, 2.107, 23.344], [6.84, 8.556, 18.7], [5.652, 10.164, 19.008], [8.957, 9.431, 16.647], [2.153, 2.145, 21.391], [4.944, 8.391, 14.544], [9.048, 7.349, 19.146], [2.151, 3.399, 22.973], [3.851, 0.783, 19.79], [0.669, 0.339, 19.862], [1.775, 1.995, 19.022], [5.652, 4.865, 21.581], [5.652, 7.391, 21.387], [9.247, 0.895, 19.185], [5.494, 1.531, 17.776], [4.888, 6.899, 17.1], [7.3, 0.737, 19.805], [7.402, 0.733, 21.871], [0.401, 5.984, 21.869], [2.939, 10.08, 15.28], [4.328, 8.721, 19.601], [7.401, 2.106, 23.341], [0.403, 0.735, 21.872], [0.102, 10.116, 16.046], [7.403, 5.982, 21.869], [9.154, 7.39, 21.387], [5.651, 8.648, 22.969], [2.152, 10.119, 21.582], [6.894, 3.344, 15.355], [4.285, 3.396, 13.917], [5.055, 3.217, 19.289], [2.211, 3.906, 14.874], [9.928, 5.721, 14.786], [7.952, 3.076, 13.421], [5.967, 4.865, 18.35], [3.206, 1.747, 12.838], [9.443, 9.282, 18.715], [8.378, 0.854, 17.398], [1.037, 9.277, 14.39], [2.251, 7.761, 18.213], [2.639, 9.357, 12.721], [5.987, 5.114, 16.201], [4.314, 10.421, 13.504], [8.193, 10.021, 13.54], [1.397, 5.638, 13.906], [10.292, 10.179, 12.822], [5.995, 2.639, 12.567], [9.008, 7.215, 16.995]]}, "notes_on_the_results": {"known_limit": "Where our DFT code holds a lanthanide's 4f shell in the core, it uses pslibrary's PAW files with an added f projector. That projector was set by agreement with VASP, so a repeat in VASP isn't wholly independent. "}, "run_times": ["melt and quench of 2 cells with the learned potential PET-MAD, 64 runs (164 atoms): 2,231 to 6,120 s each on 4 vCPUs (AMD EPYC, Intel Xeon).", "r²SCAN relaxation in our DFT code, 128 runs (164 atoms): 119 to 1,340 s each on 16 vCPUs (AMD EPYC, Intel Xeon).", "HSE06 single point in our DFT code, 4 runs (164 atoms): 562 to 1,025 s each on 16 vCPUs (AMD EPYC, Intel Xeon)."]}